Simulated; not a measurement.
{"formula": "CuNiF4", "space_group": "Cmmm", "property": "orbital make-up of the electronic states", "method": {"name": "r²SCAN+U (U = 3 eV on Cu and 2.4 eV on Ni), with Löwdin's projections of the states", "program": "our DFT code", "known_error": "In our tests on eleven compounds of Cr to Ni, VASP's U, which acts on other orbitals than our DFT code's, gave the d states 1 to 9 points more of the valence edge, in one made the lowest empty state another band's, and moved the d states' centre up by up to 0.4 eV and the anion's p down by up to 0.6 in the five where those were compared, while another choice of orbitals often changes a share by 10 to 60% of itself."}, "notes": ["Our DFT code projects the states on free atoms' orbitals, made orthogonal by Löwdin's method, and our own script averages over energy, so counts and shares are approximate.", "A shell's centre is the mean energy of the middle 80% of its filled states, over all its element's atoms, and its marks are the means around their 10% and 90% points. Its count includes its share of the bonds, so a formally empty shell has one too.", "What a shell has below the lowest energy that is counted, as in the 2s bands of N, O and F, is left out, so its count can be short.", "Energies are from the valence-band top, and states are counted down to −12 eV. A shell may have gaps between its marks, so its centre is a mean and needn't be a level. Weight in a distant band can pull a mark far out, and the centre too.", "The U lowers the filled states of the shell that it acts on and raises the empty ones, so these figures depend on its size.", "The shares of the highest filled and the lowest empty state are means over any states that are degenerate with them. Those within 0.3 eV can differ, since a flatter band nearby can outweigh that state.", "The rest of the states lies in shells that aren't named, such as most elements' outer s, or in no orbital, as between the atoms. Most metals' empty p shells aren't projected on, so their neighbours' counts and shares take in part of that weight.", "The remaining notes are on the crystal's structure and ground state.", "In our tests on five chlorides and bromides, the gap in r²SCAN with a U was up to 1.5 eV too narrow. We have tested no fluoride, whose gap may be several eV too narrow.", "r²SCAN+U can choose the wrong magnetic order, or give one to a crystal that really has none.", "Where Cu is beyond divalent, the gap and the moments can be false: r²SCAN with a U gave both to LaCuO₃, whose films are paramagnetic metals (Wang et al., arXiv:2504.07369, 2025)."], "caution": "The crystal's structure or ground state is in some doubt; see the notes after the results.", "structure": {"cell": {"a": 6.387, "b": 6.599, "c": 3.166}, "sites": [["Cu", "2a", 0, 0, 0], ["Ni", "2c", 0.5, 0, 0.5], ["F", "4g", 0.2984, 0, 0], ["F", "4j", 0, 0.2027, 0.5]], "relaxed_in": "r²SCAN+U (U = 3 eV on Cu and 2.4 eV on Ni)", "starting_structure": "a calculated one from the Open Quantum Materials Database"}, "values": {"filled_shells": {"Cu 3d": {"electrons_per_atom": 9.1, "centre_eV": -3.3, "lower_mark_eV": -5.7, "upper_mark_eV": -1.2}, "Ni 3d": {"electrons_per_atom": 8.1, "centre_eV": -2.35, "lower_mark_eV": -5.5, "upper_mark_eV": -0.9}, "F 2p": {"electrons_per_atom": 5.7, "centre_eV": -3.77, "lower_mark_eV": -5.9, "upper_mark_eV": -1.5}}, "shares_within_0.3_eV_of_the_valence_band_top_percent": {"F 2p": 45, "Cu 3d": 45, "Ni 3d": 8, "the rest": 1}, "shares_within_0.3_eV_of_the_conduction_band_bottom_percent": {"Cu 3d": 83, "F 2p": 11, "the rest": 5}, "shares_of_the_highest_filled_state_percent": {"Cu 3d": 48, "F 2p": 46, "Ni 3d": 5, "the rest": 1}, "shares_of_the_lowest_empty_state_percent": {"Cu 3d": 85, "F 2p": 6, "the rest": 8}, "other_spins_edge_below_the_valence_band_top_eV": 0.32, "other_spins_edge_above_the_conduction_band_bottom_eV": 2.05, "top_and_bottom_have_opposite_spins": false}, "ground_state": {"method": "r²SCAN+U", "program": "our DFT code", "energy_above_hull_meV_per_atom": 18, "magnetic_order": "ferrimagnetic"}, "notes_on_the_results": {"notes": ["The remaining notes are on the crystal's structure and ground state.", "The crystal's relaxation began in space group P2/m with 6 atoms in the primitive cell, and ended within 0.03 Å of the higher symmetry of space group Cmmm.", "Another structure of this formula, one built by analogy with a form of LiCoF₄, in space group P2_1/c, lies 17 meV per atom below the crystal.", "The electrons with a U may settle in several states, and this is the lowest that a search found in this cell."]}, "run_times": {"this_property": ["Our DFT code, r²SCAN+U single point with density of states (6 atoms, 288 k-points, 2,592-point k-mesh for the density of states, spin-polarised): 33 s on 16 vCPUs (AMD EPYC)."]}}